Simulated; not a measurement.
{"defect": "interstitial F", "place": "2.1 Å from the electrode's outer plane at interface 1", "stack": "amorphous HfO₂ between Ru(0001) electrodes", "series": ["Interstitial F, in a stack of amorphous HfO₂ between Ru(0001) electrodes, by its depth", "Interstitials at interface 1, in a stack of amorphous HfO₂ between Ru(0001) electrodes, by the element", "Interstitial F at the interface, for amorphous HfO₂ between electrodes, by the electrode"], "model": "The clean cell has 204 atoms and an area of 95 Å², with sides of 9.8 and 9.8 Å. It repeats the electrode and the oxide with no vacuum, so it's a shorted capacitor with two interfaces, whose outer planes of metal are 19.0 Å apart. The electrode is 5 atomic planes of hcp Ru(0001). It has r²SCAN's lattice. The oxide has its exact formula, with no further oxygen for the electrode. So thin a glass lies partly in layers along the electrodes. The learned potential PET-MAD melted the oxide and cooled it over 19 ps to its bulk's density, with springs that kept the electrode whole and the layers from mixing. r²SCAN took the lowest of 2 such stacks, tried 14 local disturbances on it (none of the last round lowered it by over 0.06 eV), and relaxed its atoms and period. It is one model, and a real interface has many structures. A barrier comes from a straight line through the oxide's inner potentials, extended towards the metal, though in a glass they can bend. ", "method": "Plane-wave PAW DFT, with waves that fade out about a cutoff of 510 eV and end at 561, a shifted 2×2×1 k-mesh and 0.2 eV of Gaussian smearing, extrapolated to none. The meta-GGA r²SCAN relaxed all the atoms. The screened hybrid HSE06, the meta-GGA LAK and the GGA PBEsol are single points on its structures. Each functional's last run had a search for lower electronic states, and a free spin unless a note says otherwise. A hybrid gives the oxide the widest gap of these, and is the least suited to the metal. The learned potential PET-MAD tried it in 14 voids of this region, and relaxed 29 more starts around the best. r²SCAN relaxed 3 of the resulting forms. Before r²SCAN's lowest form was chosen, another learned potential relaxed 64 distortions of the best so far, and r²SCAN relaxed 1 of the new forms that it gave. The lattice is the clean stack's. Every formation energy includes r²SCAN's step to a 4×4×1 mesh, which is −0.02 eV. The oxide's band edges are its bulk's in the same functional, lined up by the potential at its inner atoms. A glass's lie in the tails of its bands. The cell is neutral, so any charge on the defect comes from the electrodes, whose Fermi level sets it. Every value is for this cell's 10.5 × 10¹³ defects per cm², with no correction to a lone defect. Inside the oxide that density favours smaller charges, lowers a positive defect's levels and raises a negative one's. No value has vibrations or temperature.", "known_errors": "Against 10 measured barriers for electrons, in stacks with stoichiometric interfaces, HSE06 was 1.34 eV off on average (42% of their size), mostly too low. That failed our check, as it did no better between like cases than predicting no change. Against 8 measured barriers for electrons, in stacks with oxidised interfaces, HSE06 was 0.80 eV off on average (25% of their size), mostly too low. That failed our check, as it did no better between like cases than predicting no change. A defect's shift of the barrier had the measured sign in 9 of 9 cases in HSE06, as a median over sites, though 7 of those medians were under 0.1 eV. No formation energy or size of a shift was checked. Where this model's barriers differ from a real gate's, a defect inside the oxide can take another charge there, and its energy differs by about its charge times that. In r²SCAN, doubling the cell's area (at one k-point) lowered the formation energies of charged defects inside the oxide by 0.07 to 0.21 eV in HfO₂ (four cases, averaging 3.5% of their mean size) and by 0.4 to 0.5 eV in SiO₂ (three, 23%). It moved two in amorphous Al₂O₃ by −0.1 and +0.7 eV, the second of which had rebuilt the small cell's glass, and two at an interface by up to 0.06 eV. A harder search, from other random starts, agreed within 0.02 eV in 22 of 23 sampled cases, and lowered one O vacancy in a glass by 1.4 eV (23%). Both used only PET-MAD. Further starts from another learned potential lowered 5 of 50 cases by over 0.1 eV, by a median of 0.4 eV (19%) and up to 4.8, and the method says whether this case had those. No search annealed, so a lower form can still be missed, above all in a glass.", "notes": ["In r²SCAN the bonding also changed over 5 Å from the defect (O113–Hf160, Hf138–O143, Hf98–O143 and O113–Hf146), which is particular to this model, and the bands' shifts include that dipole. Atoms there moved by up to 1.3 Å, so in another cell the energy could differ by half an eV or more.", "The barrier's shift is this form's, and not the defect's in general. In r²SCAN another form, in which no atom has left its site, is 0.65 eV higher, and at this cell's density shifts it by +0.08 eV instead of −0.08.", "With a free spin HSE06 makes a false magnet of this electrode (0.26 μB on its average atom), so its values here have no spin.", "In LAK the spins of far atoms differ from the clean stack's, which adds noise to that energy."], "conventions": "A formation energy exchanges atoms with F₂ molecules. Edges and peaks count from the Fermi level, and the near atoms' places from the defect, with z rising through the oxide from interface 1 to 2. The barrier runs from the Fermi level to the oxide's conduction edge. The bands' shift fades towards a far electrode because the two are shorted. The barrier's shift follows that of the bands back to the nearer interface, and a positive one raises the electrode's effective work function. A peak is one in the density of Kohn–Sham states on the oxide's atoms near the defect, between −5 and +2.8 eV, and isn't a charge transition level. An orbital of both spins that lay wholly on those atoms would count as two states.", "formation_energy_eV": {"HSE06": -4.52, "LAK": -4.67, "r²SCAN": -4.66, "PBEsol": -4.3}, "electron_barrier_of_the_clean_interface_eV": {"HSE06": 2.34, "LAK": 1.93, "r²SCAN": 1.87, "PBEsol": 1.6}, "shift_of_that_barrier_eV": {"HSE06": -0.1, "LAK": -0.09, "r²SCAN": -0.08, "PBEsol": -0.08}, "agreement_of_the_functionals": {"formation_energy": "the same sign in all, with a spread of 0.37 eV, or 8% of its mean size", "shift_of_the_barrier": "the same sign in all, with a spread of 0.02 eV, or 23% of its mean size"}, "relaxed_structure": {"r²SCAN": {"bonds_angstrom": {"F205": {"Hf157": 2.12, "Ru75": 2.2, "Hf167": 2.32}}, "new_bonds_between_host_atoms_angstrom": {"Ru64–O114": 2.26, "O113–Hf160": 2.17, "Hf138–O143": 2.43, "Hf157–O196": 2.14}, "broken_bonds_angstrom": {"Hf98–O141": 2.93, "Hf98–O143": 3.64, "O113–Hf146": 3.78, "Hf157–O200": 3.18}, "largest_move_of_a_host_atom_angstrom": {"within 5 Å": 0.76, "beyond": 1.32}, "near_atoms_angstrom": {"F205": [0.0, 0.0, 0.0], "Hf157": [0.14, 1.77, 1.16], "Ru75": [0.36, 0.03, -2.17], "Hf167": [-2.26, -0.21, 0.51], "O86": [-1.59, 1.99, 0.04], "O196": [-1.29, 0.52, 2.16], "O155": [-1.2, -2.0, 1.12], "O125": [1.95, 1.11, 1.34], "Ru64": [-2.27, -0.67, -2.22], "Ru63": [-1.49, 2.03, -2.11], "Ru61": [-0.37, -2.53, -2.2], "O204": [1.2, -1.06, 3.08], "O183": [3.54, -0.56, -0.11], "Ru74": [1.21, 2.66, -2.09], "Ru72": [2.2, -1.9, -2.19], "Hf93": [-0.64, -1.74, 3.18], "Ru71": [3.02, 0.6, -2.17]}}}, "other_minima_without_the_electronic_search": {"r²SCAN": [{"eV_higher": 0.65, "bonded_to": "two Hf and one Ru"}, {"eV_higher": 1.03, "bonded_to": "one Hf and one Ru"}]}, "electrons": {"HSE06": {"oxide_edges_nearest_the_defect_in_the_clean_stack_eV": {"valence": -3.21, "conduction": 2.34}, "those_edges_as_the_layer_of_defects_shifts_them_eV": {"valence": -3.38, "conduction": 2.17}, "peaks_that_it_adds_in_that_gap": "none found", "bader_electrons_gained_by_the_electrode": -0.58, "bader_charges": {"F205": -0.79, "Hf157": 2.71, "Ru75": 0.16, "Hf167": 2.66}, "their_changes_from_the_clean_stack": {"Hf157": 0.13, "Ru75": 0.24, "Hf167": 0.02}, "shift_of_the_oxide's_bands_eV_by_distance_from_that_interface": {"5 Å": -0.17, "7 Å": -0.07, "10 Å": 0.05, "13 Å": 0.08, "15 Å": 0.05}}, "LAK": {"oxide_edges_nearest_the_defect_in_the_clean_stack_eV": {"valence": -2.65, "conduction": 1.93}, "those_edges_as_the_layer_of_defects_shifts_them_eV": {"valence": -2.81, "conduction": 1.78}, "peaks_that_it_adds_in_that_gap": "none found", "bader_electrons_gained_by_the_electrode": -0.61, "bader_charges": {"F205": -0.79, "Hf157": 2.7, "Ru75": 0.16, "Hf167": 2.67}, "their_changes_from_the_clean_stack": {"Hf157": 0.12, "Ru75": 0.24, "Hf167": 0.02}, "spin_on_the_near_atoms_muB": 0.04, "shift_of_the_oxide's_bands_eV_by_distance_from_that_interface": {"5 Å": -0.15, "7 Å": -0.07, "10 Å": 0.03, "13 Å": 0.06, "15 Å": 0.04}}, "r²SCAN": {"oxide_edges_nearest_the_defect_in_the_clean_stack_eV": {"valence": -2.58, "conduction": 1.87}, "those_edges_as_the_layer_of_defects_shifts_them_eV": {"valence": -2.71, "conduction": 1.73}, "peaks_that_it_adds_in_that_gap": "none found", "bader_electrons_gained_by_the_electrode": -0.58, "bader_charges": {"F205": -0.78, "Hf157": 2.65, "Ru75": 0.16, "Hf167": 2.61}, "their_changes_from_the_clean_stack": {"Hf157": 0.13, "Ru75": 0.25, "Hf167": 0.02}, "spin_on_the_near_atoms_muB": 0.0, "shift_of_the_oxide's_bands_eV_by_distance_from_that_interface": {"5 Å": -0.13, "7 Å": -0.06, "10 Å": 0.04, "13 Å": 0.07, "15 Å": 0.05}}, "PBEsol": {"oxide_edges_nearest_the_defect_in_the_clean_stack_eV": {"valence": -2.29, "conduction": 1.6}, "those_edges_as_the_layer_of_defects_shifts_them_eV": {"valence": -2.4, "conduction": 1.49}, "peaks_that_it_adds_in_that_gap": "none found", "bader_electrons_gained_by_the_electrode": -0.55, "bader_charges": {"F205": -0.74, "Hf157": 2.54, "Ru75": 0.15, "Hf167": 2.49}, "their_changes_from_the_clean_stack": {"Hf157": 0.14, "Ru75": 0.24, "Hf167": 0.02}, "spin_on_the_near_atoms_muB": 0.0, "shift_of_the_oxide's_bands_eV_by_distance_from_that_interface": {"5 Å": -0.12, "7 Å": -0.06, "10 Å": 0.03, "13 Å": 0.06, "15 Å": 0.04}}}, "run_times": ["survey of an interstitial's places with the learned potential PET-MAD (205 atoms): 199 s on 16 vCPUs (AMD EPYC).", "search of the defect's forms with the learned potential PET-MAD (205 atoms): 367 s on 16 vCPUs (AMD EPYC).", "relaxation with r²SCAN, 6 runs (204 to 205 atoms): 102 to 584 s each on 16 vCPUs (AMD EPYC, Intel Xeon).", "single point with r²SCAN, 4 runs (204 to 205 atoms): 335 to 1,636 s each on 16 vCPUs (AMD EPYC).", "relaxations with a learned potential, and not DFT (205 atoms): 14 s on one shared H100.", "single point with HSE06, 3 runs (204 to 205 atoms): 64 to 1,235 s each on one H200.", "single point with LAK, 2 runs (204 to 205 atoms): 5,990 to 6,884 s each on 16 vCPUs (AMD EPYC).", "single point with PBEsol, 2 runs (204 to 205 atoms): 479 to 823 s each on 16 vCPUs (AMD EPYC)."]}